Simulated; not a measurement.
{"film": "amorphous In–Ga–Zn oxide (In:Ga:Zn = 3:1:1)", "defect": "one added O", "series": "Added O atoms in amorphous In–Ga–Zn oxide (In:Ga:Zn = 3:1:1), from site to site", "method": "Plane-wave PAW DFT in our DFT code, at the one k-point (¼, ¼, ¼) and at the film's own fixed lattice. r²SCAN found the structures, with the middle of a smooth cutoff at 330 eV in the searches and then at 540 eV. HSE06, DD-PBE0 and HISS are single points at those structures, at 510 eV. DD-PBE0 has 1/ε∞ = 0.26 of exact exchange, by the film's calculated ε∞, and HISS is a double range-separated hybrid. An even number of electrons was relaxed without spin, and then tested for a lower magnetic state in r²SCAN, but in the hybrids only at a peroxide's saddles with a narrow gap. \"HSE06, relaxed\" is no single point, but has each structure converged again in HSE06. At each charge DFT relaxed starting structures about the site. Where a first round of those gave a form of the wanted sort, with an even number of electrons, a learned potential proposed more. The lowest form of that sort was taken, which needn't be the lowest in the cell. Where hops were searched, it then settled, step by step, into any lower minimum that it reaches with its charge kept, either over less than 0.2 eV or, if that minimum is no hop away, by a way no higher than its lowest hop. The film wasn't annealed about it. At −2 the added O is an oxide ion like the rest, and is taken to be the one that is left over when all O are matched to the perfect film's sites by the least movement. At 0 two O are bonded, as a peroxide. The first starts lay within about 3.5 Å of the chosen O, and were followed wherever they relaxed to. The charge −1, which has one hole within 4.2 Å of the added O, was searched from their forms. A single hole counts as trapped if two atoms have at least 0.45 of its spin in r²SCAN, by Hirshfeld's moments. r²SCAN tends to spread a hole, and to distort the film too little about it. It may find none where a hybrid would, and the hybrids' single points may bind one too weakly. That, or a missed form, would make the correlation energy U too low. So a hole was also relaxed in HSE06 directly, with the metals pushed back from one O near the defect, and the spin set there. It began from r²SCAN's lowest minimum, or from the form with no hole, and r²SCAN's starts may include its result. In \"HSE06, relaxed\", levels and comparisons between sites take the lower of the two forms, unless that hole went over 4.2 Å away. Where it's over 0.1 eV the lower, those comparisons leave out the other methods' values that involve this charge, as a film's means always do. They leave out those values in every method where HSE06's hole didn't stay at the defect, and r²SCAN's lies over 0.2 eV above one that spread or went elsewhere. A formation energy has the Fermi level at the same method's conduction edge, counts O from ½O₂ at rest, and has Kumagai and Oba's correction for a charge's images. A level (q/q′) is the Fermi level at which those charges' lowest forms tie. Unless they say otherwise, levels are counted from the same method's conduction edge in the perfect cell, with its atoms at rest, so a positive one is in the band. The valence edge is that cell's highest filled level, and a level under it means that the holes would rather be in the band. Two charges' forms may lie at different places, and what is calculated from both then includes the energy of that move. The edges are from a 2×2×2 mesh through Γ. Electrons that spread over more than a quarter of the atoms are the band's, and give no value. Atoms' charges and spins, lengths and harmonic wavenumbers are r²SCAN's, the last with all but the defect's own atoms held. A free energy adds the ideal gases, those atoms' modes and an O₂'s spin states, less the chosen O's three modes for each O of the film that those atoms include or replace, and no other change in the film's vibrations or edges. To see whether the glass itself had relaxed, each of r²SCAN's forms was undone and relaxed, which can miss a gain. A form one hop away wasn't, and may include one. It's the end of a hop that was recorded, and others may end lower. In, Ga and Zn count as bonded to O, F or N within 2.65, 2.35 and 2.5 Å, and to Cl within 0.35 more. Two anions are bonded within 2.1 Å, or 2.3 with Cl. A metal's count of O leaves out an added O₂. Its bond to O is broken or made if it passes that length by 0.15 Å on both sides. Coordinates are in Å from the middle of the defect's anions, or from the O that has most of a lone hole, as are a form's distances to the chosen site and to other forms. The film's change leaves out any atom that is added or taken out, with its bonds.", "film's_making": "The film is modelled by 8 cubic, periodic and stoichiometric cells of 168 atoms, with no surface and no hydrogen of their own. A learned potential cooled each from a melt, at 10 K/ps from 1,900 to 700 K, at no pressure. r²SCAN relaxed the cells to zero pressure, though a cube keeps a shear stress of about 1 GPa, and aged them: it put a vacancy (neutral, and +2) or a proton at each O, or a hydride beside each metal atom, relaxed, undid that and relaxed again, and kept any form that was over 0.04 eV lower with no O–O or metal–metal bond. A wider search can still find lower ones. A sputtered or ALD film isn't made so, and its structure may differ.", "known_errors": "At 30 sites of ten such defects in three compositions, r²SCAN's search was repeated with up to twice the starts and other random shakes. Of their 55 forms, 51 kept their energy within 0.05 eV. The other four differed by 0.3 to 0.5 eV (20 to 35% of r²SCAN's mean gap), two each way, so a search can miss a lower form. In cells four times as large, relaxed again in r²SCAN at the lower cutoff and with no new search, 55 formation energies moved by 0.13 eV, and 39 levels by 0.12 (root mean squares; both about 9% of that gap). Those of charged added O, of two holes and of two trapped electrons moved by up to 0.5. At the same structures, 16 r²SCAN levels differed in VASP by 0.04 eV, and 47 formation energies by 0.08 (root mean squares; 3 and 6% of that gap). From each method's conduction edge, 27 two-electron levels of added O, and of N, F or Cl in an O's place, lay on average 0.60 eV higher in r²SCAN than in the RPA with G₀W₀'s edge, and 0.42 higher in HSE06 (20 and 14% of G₀W₀'s gap). DD-PBE0's and HISS's differed from the RPA's by 2 and 4% of it (root mean squares).", "lab_check": "No energy or level of this defect in an amorphous film was compared with a measurement, so those and their trends with composition are unchecked. We found no sound measured energy of a peroxide of In, Ga or Zn. In crystals, the enthalpies of making Li₂O₂, SrO₂ and BaO₂ from their metals' oxides and O₂ were compared with measured ones, at 298 K and with r²SCAN's harmonic modes. HSE06's were too high by 0.29 eV for each added O (a root mean square; 49% of their size), which misses our bar of 0.2 eV, DD-PBE0's by 49%, HISS's by 41% and r²SCAN's by 27%. HSE06's changes between metals were off by 17% of the measured changes, within our bar of 50%. HSE06's gap of amorphous InGaZnO₄ is 21% under measured ones, and DD-PBE0's and HISS's are 8 to 9% over.", "cell": {"atoms": "In42 Ga14 Zn14 O98", "side_Å": 12.91, "film's_density_g/cm³": 6.27}, "site": "cell 2, site 159, an O that was chosen at random, apart from its cell's others", "cell's_gap_eV": {"r²SCAN": 1.07, "HSE06": 2.12, "DD-PBE0": 2.9, "HISS": 3.01, "HSE06, relaxed": 2.19}, "calculated_static_permittivity_in_the_correction": 13.9, "charges": [{"charge": "0", "starting_structures": "48", "it_is": "a peroxide ion", "bonds": ["O–O at 1.521 Å"], "its_anions": [{"atom": "O", "its_metals_(and_how_many_O_each_has)": "Zn at 2.00 Å (4 O), In at 2.19 Å (7 O), In at 2.21 Å (6 O)", "Bader_charge_e": -0.75}, {"atom": "O", "its_metals_(and_how_many_O_each_has)": "In at 2.33 Å (7 O), In at 2.42 Å (6 O), Zn at 2.50 Å (5 O), In at 2.55 Å (7 O)", "Bader_charge_e": -0.72}], "from_the_chosen_site_Å": 2.82, "film's_change": {"furthest_move": "O by 0.58 Å", "move_over_0.5_Å": "1 O", "bonds_broken": "1 In–O", "bonds_made": "1 In–O"}, "atoms_within_3.5_Å_xyz": "O 0.34 0.67 0.13; O -0.34 -0.67 -0.13; In 0.19 -0.15 2.18; In 2.18 -0.40 -0.39; Zn -0.61 2.36 -0.35; O 1.44 0.11 -2.40; In 0.16 -1.94 -2.02; O -2.37 1.53 -0.32; Zn -2.53 -0.31 -1.27; O 2.13 -0.71 1.77; O -1.77 -1.00 2.27; O -0.88 1.70 2.38; O -1.37 -0.62 -2.80; O -0.68 -3.24 -0.42; O 2.95 1.56 -0.26; O 1.96 -2.54 -1.09; In -2.74 1.05 1.72; O 0.28 2.66 -2.10", "its_own_atoms'_wavenumbers_cm⁻¹": [827, 491, 375, 338, 222, 171], "formation_energy_eV": {"r²SCAN": 0.83, "HSE06": 1.04, "DD-PBE0": 1.03, "HISS": 0.96, "HSE06, relaxed": 1.02}, "to_add_for_a_free_energy_eV": {"against": "0.2 bar of O₂"}}, {"charge": "−1", "starting_structures": "16, of which 13 spread the hole over many atoms and 1 trapped their charge on other atoms", "its_anions": [{"atom": "O", "its_metals_(and_how_many_O_each_has)": "Ga at 1.86 Å (4 O), In at 2.10 Å (5 O), Zn at 2.12 Å (5 O)", "Bader_charge_e": -1.21, "spin": 0.14}], "atoms_with_at_least_0.1_of_the_hole's_spin": [{"atom": "O", "its_metals_(and_how_many_O_each_has)": "Zn at 1.98 Å (5 O), Zn at 2.01 Å (4 O), In at 2.21 Å (6 O)", "Bader_charge_e": -0.96, "spin": 0.54, "is_the_defect's_own_atom": false}, {"atom": "O", "its_metals_(and_how_many_O_each_has)": "Zn at 1.94 Å (5 O), In at 2.10 Å (5 O), In at 2.12 Å (5 O)", "Bader_charge_e": -1.14, "spin": 0.25, "from_the_first_Å": 2.25, "is_the_defect's_own_atom": false}, {"atom": "O", "its_metals_(and_how_many_O_each_has)": "Ga at 1.86 Å (4 O), In at 2.10 Å (5 O), Zn at 2.12 Å (5 O)", "Bader_charge_e": -1.21, "spin": 0.14, "from_the_first_Å": 2.48, "is_the_defect's_own_atom": true}], "from_the_chosen_site_Å": 5.25, "film's_change": {"furthest_move": "O by 1.51 Å", "move_over_0.5_Å": "3 O and 1 In", "bonds_broken": "2 In–O, 2 Ga–O and 1 Zn–O", "bonds_made": "2 In–O"}, "atoms_within_3.5_Å_xyz": "O 0.00 0.00 0.00; Ga 0.24 -1.30 1.31; In -0.33 2.00 0.55; Zn -1.35 0.11 -1.63; O -2.03 -1.34 -0.47; O 2.34 -1.19 -1.04; O -1.27 2.16 -1.38; O -1.21 -1.11 2.43; O 0.32 1.49 2.51; Zn 1.43 -0.40 -2.54; O 0.37 -2.96 0.46; O 2.88 1.35 0.38; O -0.25 0.13 -3.26; O 1.51 -1.01 2.76; Zn -2.89 -1.01 1.31; Ga 1.71 -2.86 -0.86; O 1.86 1.65 -2.39", "formation_energy_eV": {"r²SCAN": 0.31, "HSE06": 0.46, "DD-PBE0": 0.1, "HISS": -0.24, "HSE06, relaxed": 0.42}, "of_which_the_images'_correction_in_r²SCAN_eV": 0.07, "the_hole_as_it_relaxed_in_HSE06_directly,_with_that_method's_lengths_and_spins": {"its_anions": [{"atom": "O", "its_metals_(and_how_many_O_each_has)": "Ga at 1.85 Å (4 O), In at 2.08 Å (5 O), Zn at 2.11 Å (5 O)", "spin": 0.1}], "atoms_with_at_least_0.1_of_the_hole's_spin": [{"atom": "O", "its_metals_(and_how_many_O_each_has)": "Zn at 2.01 Å (5 O), Zn at 2.04 Å (4 O), In at 2.23 Å (6 O)", "spin": 0.64, "is_the_defect's_own_atom": false}, {"atom": "O", "its_metals_(and_how_many_O_each_has)": "Zn at 1.95 Å (5 O), In at 2.09 Å (5 O), In at 2.12 Å (5 O)", "spin": 0.24, "from_the_first_Å": 2.21, "is_the_defect's_own_atom": false}, {"atom": "O", "its_metals_(and_how_many_O_each_has)": "Ga at 1.85 Å (4 O), In at 2.08 Å (5 O), Zn at 2.11 Å (5 O)", "spin": 0.1, "from_the_first_Å": 2.49, "is_the_defect's_own_atom": true}], "from_the_chosen_site_Å": 5.29, "from_the_other_charges'_forms_Å": {"0": 6.6, "−2": 2.9}, "film's_change": {"furthest_move": "O by 1.49 Å", "move_over_0.5_Å": "3 O and 1 In", "bonds_broken": "2 In–O, 2 Ga–O and 1 Zn–O", "bonds_made": "2 In–O"}, "formation_energy_eV": {"HSE06, relaxed": 0.42}}}, {"charge": "−2", "starting_structures": "39", "it_is": "an oxide ion", "its_anions": [{"atom": "O", "its_metals_(and_how_many_O_each_has)": "In at 2.15 Å (5 O), In at 2.15 Å (5 O), In at 2.20 Å (5 O), In at 2.30 Å (6 O)", "Bader_charge_e": -1.3}], "from_the_chosen_site_Å": 6.81, "film's_change": {"furthest_move": "O by 1.49 Å", "move_over_0.5_Å": "5 O, 1 In and 1 Zn", "bonds_broken": "3 In–O, 1 Ga–O and 1 Zn–O", "bonds_made": "1 In–O and 2 Zn–O"}, "atoms_within_3.5_Å_xyz": "O 0.00 0.00 0.00; In -0.64 0.50 -1.99; In 2.11 -0.41 -0.14; In -1.08 1.66 0.96; In -0.37 -1.65 1.56; O -1.64 -0.01 2.22; O 1.20 -2.50 0.23; O -2.14 1.67 -0.88; O 0.50 2.84 0.33; O 2.31 0.38 1.75; O -0.28 -1.48 -2.51; O -1.52 -2.61 -0.15; Ga -0.04 -2.78 -1.24; O 2.54 -0.13 -2.13; O 0.53 2.18 -2.57", "its_own_atoms'_wavenumbers_cm⁻¹": [500, 438, 357], "formation_energy_eV": {"r²SCAN": -0.21, "HSE06": -0.39, "DD-PBE0": -1.1, "HISS": -1.56, "HSE06, relaxed": -0.47}, "of_which_the_images'_correction_in_r²SCAN_eV": 0.35, "to_add_for_a_free_energy_eV": {"against": "0.2 bar of O₂"}}], "between_the_charges'_forms_in_r²SCAN_Å": {"0 and −1": 6.6, "0 and −2": 8.5, "−1 and −2": 3.0}, "levels_from_the_conduction_edge_eV": {"(0/−2)": {"r²SCAN": -0.52, "HSE06": -0.72, "DD-PBE0": -1.06, "HISS": -1.26, "HSE06, relaxed": -0.74}, "(0/−1)": {"r²SCAN": -0.51, "HSE06": -0.58, "DD-PBE0": -0.92, "HISS": -1.2, "HSE06, relaxed": -0.6}, "(−1/−2)": {"r²SCAN": -0.52, "HSE06": -0.85, "DD-PBE0": -1.2, "HISS": -1.32, "HSE06, relaxed": -0.89}}, "those_levels_over_the_valence_edge_eV": {"(0/−2)": {"r²SCAN": 0.55, "HSE06": 1.4, "DD-PBE0": 1.84, "HISS": 1.75, "HSE06, relaxed": 1.45}, "(0/−1)": {"r²SCAN": 0.55, "HSE06": 1.54, "DD-PBE0": 1.98, "HISS": 1.81, "HSE06, relaxed": 1.6}, "(−1/−2)": {"r²SCAN": 0.54, "HSE06": 1.26, "DD-PBE0": 1.7, "HISS": 1.69, "HSE06, relaxed": 1.31}}, "correlation_energy_U,_the_second_electron's_level_less_the_first's_eV": {"r²SCAN": -0.01, "HSE06": -0.28, "DD-PBE0": -0.28, "HISS": -0.13, "HSE06, relaxed": -0.29}, "stablest_of_these_charges_at_the_conduction_edge,_before_any_hop": {"r²SCAN": "−2", "HSE06": "−2", "DD-PBE0": "−2", "HISS": "−2", "HSE06, relaxed": "−2"}, "those_methods_agree_on_it": true, "notes": ["At charge −2, this is the form into which it settled while its hops were searched, 0.06 eV under the first search's lowest in r²SCAN.", "At charge −2, the film doesn't go back once the defect is undone, but in r²SCAN stays 0.19 eV over where it began."], "note_on_the_runs": "A run of rough relaxations has up to four, with the time of all and the steps of the longest.", "run_times": ["rough r²SCAN relaxations of a search, in our DFT code, 47 runs (168 to 169 atoms): 108 to 1,972 s each on 4 vCPUs (AMD EPYC, AMD EPYC 9755, Intel Xeon).", "relaxations with a learned potential, and not DFT, 2 runs (169 atoms): 4 s each on one shared H100.", "r²SCAN relaxation and single point, in our DFT code, 8 runs (168 to 169 atoms): 208 to 652 s each on 8 vCPUs (AMD EPYC, AMD EPYC 9755, Intel Xeon).", "single points in HSE06, DD-PBE0, HISS, with the search for lower states, in our DFT code, 5 runs (169 atoms): 42 to 134 s each on one H100.", "HSE06 relaxation and single point, in our DFT code, 8 runs (169 atoms): 21 to 75 s each on one H100.", "r²SCAN force constants by finite differences, in our DFT code, 4 runs (168 to 169 atoms): 233 to 574 s each on 8 vCPUs (AMD EPYC, AMD EPYC 9755, Intel Xeon).", "the molecule O₂ in each method, in our DFT code (2 atoms): 46 s on one H200.", "r²SCAN relaxation and single point, in our DFT code (168 atoms): 20 s on one H200.", "single points in HSE06, DD-PBE0, HISS, with the search for lower states, in our DFT code (168 atoms): 60 s on one H200.", "HSE06 relaxation and single point, in our DFT code (168 atoms): 28 s on one H200.", "single points in r²SCAN, HSE06, DD-PBE0, HISS, with the search for lower states, in our DFT code (168 atoms): 138 s on one H200.", "single points in HSE06, with the search for lower states, in our DFT code (168 atoms): 41 s on one H200."]}